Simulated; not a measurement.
{"formula": "K2NaAlP2", "space_group": "Ibam", "property": "electronic permittivity and Born charges", "method": {"name": "HSE06 perturbation theory, with the ions held, on the structure from r²SCAN+rVV10", "program": "dft", "known_error": "In our tests of HSE06 on 19 crystals without moments, the electronic permittivity was typically 2% from the measured one, and at worst 35% too low."}, "notes": ["The indices and the reflectance, at normal incidence, hold well below the gap and above the vibrations, and the polarisability is by Clausius and Mossotti's relation. A single permittivity is a mean over directions, and the single index and the reflectance follow from the mean electronic permittivity. The principal indices are listed lowest first, and the birefringence is their spread.", "Tensors have x along a and y in the plane of a and b, and a Born tensor is that of the atom at its site's listed position, with a row for each direction of the field.", "The structure's stability wasn't tested in HSE06.", "The remaining notes are on the crystal's structure and ground state.", "The gap in r²SCAN+rVV10 is typically 20 to 30% too narrow, by our tests."], "caution": "Some of these results are doubtful; see the notes after them.", "values": {"electronic_permittivity": 5.13, "refractive_index": 2.26, "principal_refractive_indices": [2.149, 2.249, 2.389], "birefringence": 0.24, "reflectance_below_the_gap": 0.15, "electronic_polarisability_Å3_per_formula_unit": 20.5, "electronic_permittivity_tensor": [[5.06, 0, 0], [0, 4.62, 0], [0, 0, 5.71]], "born_charges_e": [{"site": "K", "mean": 1.14, "tensor": [[1.02, -0.22, 0], [-0.12, 1.32, 0], [0, 0, 1.08]]}, {"site": "Na", "mean": 0.83, "tensor": [[1.3, 0, 0], [0, 0.35, 0], [0, 0, 0.84]]}, {"site": "Al", "mean": 1.91, "tensor": [[1.44, 0, 0], [0, 1.03, 0], [0, 0, 3.24]]}, {"site": "P", "mean": -2.51, "tensor": [[-2.39, 0.64, 0], [0.49, -2.01, 0], [0, 0, -3.12]]}]}, "structure": {"cell": {"a": 6.558, "b": 14.485, "c": 6.253}, "sites": [["K", "8j", 0.2361, 0.1764, 0], ["Na", "4a", 0, 0, 0.25], ["Al", "4b", 0.5, 0, 0.25], ["P", "8j", 0.1989, 0.4079, 0]], "relaxed_in": "r²SCAN+rVV10", "starting_structure": "a calculated one from the Materials Project"}, "ground_state": {"method": "r²SCAN+rVV10", "program": "dft", "energy_above_hull_meV_per_atom": 0, "magnetic_order": "none"}, "notes_on_the_results": {"notes": ["Those differ slightly, which adds to the error of any difference between the runs, and can by itself fail a check.", "The field's k-mesh was a little too coarse. So HSE06's response is corrected by two thirds of the change that r²SCAN shows from that mesh to a converged one, since HSE06's electronic permittivity changed by about that share in our tests. Uncorrected, the mean electronic permittivity is 5.00."]}, "run_times": {"this_property": ["HSE06 single point (12 atoms, 16 k-points): 10 s on 16 vCPUs (AMD EPYC).", "HSE06 DFPT permittivity and Born charges with their ground state (12 atoms, 16 k-points): 12 min on 16 vCPUs (AMD EPYC).", "r²SCAN DFPT permittivity and Born charges with their ground state (12 atoms, 16 k-points): 75 s on 4 vCPUs (AMD EPYC).", "r²SCAN DFPT permittivity and Born charges with their ground state (12 atoms, 48 k-points, further k-points of its own for the field's response): 14 s on 16 vCPUs (AMD EPYC).", "Together these used 3.4 vCPU-hours."]}}